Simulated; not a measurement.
{"step": "H in the O vacancy → the vacancy + H on a nearby anion, in a cell of charge +1", "site": "a vacancy of O", "place": "2.1 Å into the amorphous Al₂O₃ from interface 1, ZnO(11-20) under amorphous Al₂O₃", "stack": "amorphous Al₂O₃ on ZnO(11-20)", "series": ["the reactions of one O vacancy (at O222, a vacancy of O) in a stack of amorphous Al₂O₃ on ZnO(11-20), by the reagent", "the step H in the O vacancy → the vacancy + H on a nearby anion, in a cell of charge +1, at the O vacancy of amorphous Al₂O₃ in a stack of amorphous Al₂O₃ on ZnO(11-20), by its depth at interface 1, ZnO(11-20) under amorphous Al₂O₃"], "model": "The clean cell has 253 atoms and is 11.2 × 10.4 Å in the plane. It repeats 13 Å of ZnO and 12 Å of amorphous Al₂O₃, with no vacuum. The periodic stack has 13 Å of ZnO(11-20), at its own lattice, and 12 Å of amorphous Al₂O₃, with two abrupt interfaces and no hydrogen. The glass was melted and quenched between the crystal's faces, with springs to keep the crystal whole, on the learned potential NEP89, and then annealed on the learned potential PET-MAD, while a restraint kept the layers from polarising along the normal. This one was chosen from 8 that r²SCAN relaxed, by their energies, gaps, built-in fields and odd coordinations. r²SCAN aged it by keeping whichever of 210 local disturbances lowered it without ordering the glass further, and relaxed its atoms and its period. One that lowered it by 0.3 eV, at rough settings, wasn't kept. It is one model of many possible local structures. The disorder of so small a cell leaves a built-in field of about 0.7 V/nm in the film, in HSE06, which shifts its levels with depth.", "method": "Plane-wave PAW DFT in our DFT code, with waves that fade out about a cutoff of 510 eV and end at 561, the one k-point (¼, ¼, ¼) and 0.01 eV of Gaussian smearing. A model of springs sketched routes for this step, with its possible partners and the sides from which they meet. A learned potential followed those, and proposed 4 routes. The meta-GGA r²SCAN took a single point at each one's top, and relaxed the ends of the lowest 2, with all atoms free in a fixed lattice. It ran a climbing-image nudged elastic band of five inner images on 1 of them. The screened hybrid HSE06 then relaxed that route's ends and band again. The values in the double range-separated hybrid HISS are single points on HSE06's structures. A charge's periodic images are removed by this study's own solution of Komsa and Pasquarello's model for layered dielectrics. A band edge is the bulk's in the same functional, lined up by the potential in its layer. Every functional's start, top and end were solved with a search for lower electronic states. This is one step at one site of one model, and another mechanism can be lower. The energies have no vibrations, tunnelling or temperature.", "known_errors": "Against 10 measured activation energies of H₂'s reaction with dangling bonds and of the H's loss, with zero-point terms, HSE06 was 0.35 eV off on average (16% of their size). That missed our marks, but beat predicting no change between like cases. The others' mean misses were: HISS 0.36 eV (17%), r²SCAN 0.39 eV (18%). At the Si and Ge of a channel, its barriers counted from H₂ in the gas were on average 0.33 eV too low (21%), and its energies to free an H atom 0.48 eV too high (18%). Some of the measured barriers count from H₂ dissolved in the oxide, which could move that first error by 0.1 eV (6%) either way. Those are all in Si, SiGe, SiC or SiO₂, and no other material's, passivant's or step's energy was checked. In 162 cases drawn at random, a wider search from another seed found a top over 0.1 eV lower in r²SCAN for 11, by up to 1.05 eV (65% of its barrier). In 124 cases, VASP's r²SCAN barrier on the same structures differed by 0.01 eV on average (0.9%).", "notes": ["In HSE06 the program warned that an end may lie above its minimum, which would make the barrier from it too low.", "In HSE06, HISS and r²SCAN the end has two electrons in the stack's own bands, or on atoms further from the site. Its energy then may depend on this thin cell, so no barrier or reaction energy uses it."], "conventions": "The reaction energy is the end's less the start's. Each is this route's own local minimum, with the reactants or the products side by side, and their lowest form can lie well under it. Atoms keep their numbers in the clean stack, but for added ones and the site's own H, which follow those, and z runs across the layers. Each near atom is given in one periodic image, so a bond may cross the cell's edge. An IAO charge is an atom's charge in our DFT code's intrinsic atomic orbitals. This thin cell's gap is wider than the bulk's, so it can hold a carrier on atoms that it would leave in a thick layer.", "bonds_in_HSE06": {"broken": ["Al136–H254", "Al152–O246", "Al152–H254", "Al176–O207"], "formed": ["O246–H254"]}, "barrier_eV": {"HSE06": 2.67, "HISS": 2.98, "r²SCAN": 2.68}, "agreement_of_the_functionals": {"spread_of_the_barrier": "0.31 eV, or 12% of HSE06's barrier"}, "paths": {"HSE06": {"distance_along_it_angstrom": [0.0, 0.76, 1.62, 2.24, 3.0, 3.66, 4.23], "uncorrected_energy_eV": [0.0, 0.53, 2.66, 2.58, 2.04, 1.97, 1.99], "lengths_angstrom": {"Al136–H254": [1.72, 2.1, 2.81, 3.27, 3.65, 3.8, 3.76], "Al152–O246": [1.94, 2.1, 2.28, 2.52, 2.68, 2.8, 2.69], "Al152–H254": [1.94, 2.14, 2.08, 2.29, 2.52, 2.28, 2.66], "Al176–O207": [2.1, 2.06, 2.06, 2.13, 2.31, 2.53, 2.55], "O246–H254": [2.4, 2.07, 1.13, 0.98, 0.96, 0.98, 0.96]}}, "r²SCAN": {"distance_along_it_angstrom": [0.0, 0.59, 1.19, 1.85, 2.42, 3.05, 3.6], "uncorrected_energy_eV": [0.0, 0.05, 0.96, 2.64, 2.15, 1.71, 1.65], "lengths_angstrom": {"Al136–H254": [1.71, 1.75, 2.27, 2.83, 3.28, 3.62, 3.74], "Al152–O246": [1.95, 1.98, 2.19, 2.31, 2.52, 2.69, 2.7], "Al152–H254": [1.89, 2.24, 2.14, 2.13, 2.35, 2.56, 2.68], "Al176–O207": [2.11, 2.08, 2.07, 2.08, 2.14, 2.3, 2.57], "O246–H254": [2.41, 2.37, 1.92, 1.16, 0.97, 0.97, 0.97]}}}, "hydrogen's_vibrations_in_r²SCAN": {"moving_atoms_with_all_others_held": ["H254"], "harmonic_modes_per_cm": {"start": [816, 1053, 1672], "top": ["893i", 1133, 1210], "end": [496, 1044, 3568]}, "zero_point_energy_to_add_eV": {"barrier": {"H": -0.074, "D": -0.052}, "reverse_barrier": {"H": -0.171, "D": -0.121}, "reaction_energy": {"H": 0.097, "D": 0.069}}}, "rates": {"about": "Estimates as (kT/h) exp(−barrier/kT), with any zero-point term above, and with no entropy or tunnelling. They are for atoms that already lie as at that end, so the supply of a reactant isn't in them. A barrier under 0.15 eV has none, nor has a path with no top between its ends, or an end that is held or that lies over a dip. The isotope ratio is from the harmonic partition functions of the modes above. An error of 0.1 eV is a factor of 18 at 125 °C, and of 6 at 400 °C.", "forward at 125 °C": {"log10_per_second": {"HSE06": -19.9, "HISS": -23.9, "r²SCAN": -20.1}, "spread_in_decades": 4.0, "rate_over_that_with_D_for_every_moving_H": 2.0}, "forward at 400 °C": {"log10_per_second": {"HSE06": -6.3, "HISS": -8.6, "r²SCAN": -6.4}, "spread_in_decades": 2.3, "rate_over_that_with_D_for_every_moving_H": 1.6}}, "electrons_in_HSE06": {"gap of ZnO, eV": 2.52, "start": {"iao_charges": {"H254": -0.28, "Al136": 1.16, "Al178": 1.35, "Al152": 1.16, "O246": -0.9}}, "top": {"iao_charges": {"H254": 0.21, "Al136": 0.95, "Al178": 1.2, "Al152": 1.09, "O246": -0.8}, "localised orbitals over the valence edge of ZnO": [{"eV": 2.34, "spin": "both", "filling": 1.0, "largest_shares": {"H254": 0.24, "Al136": 0.14, "O246": 0.08, "O188": 0.07}}]}, "end": {"iao_charges": {"H254": 0.38, "Al136": 1.3, "Al178": 1.34, "Al152": 1.19, "O246": -0.74}}}, "ends_in_HSE06": {"start": [{"atom": "H254", "bonds_angstrom": {"Al136": 1.72, "Al152": 1.936}, "bond_angles_degrees": [140.6]}, {"atom": "Al136", "bonds_angstrom": {"H254": 1.72, "O184": 1.779, "O198": 1.782, "O232": 1.815, "O188": 2.013}}, {"atom": "Al178", "bonds_angstrom": {"O198": 1.753, "O209": 1.756, "O214": 1.799, "O215": 1.864}, "bond_angles_degrees": [86.5, 87.7, 110.9, 117.7, 122.7, 125.2]}, {"atom": "Al152", "bonds_angstrom": {"O194": 1.787, "O113": 1.8, "H254": 1.936, "O196": 1.944, "O246": 1.945, "O120": 1.975}}, {"atom": "O246", "bonds_angstrom": {"Al151": 1.788, "Al164": 1.827, "Al152": 1.945}, "bond_angles_degrees": [117.9, 120.0, 122.1]}], "end": [{"atom": "H254", "bonds_angstrom": {"O246": 0.965}}, {"atom": "Al136", "bonds_angstrom": {"O184": 1.716, "O198": 1.743, "O232": 1.764, "O188": 1.856}, "bond_angles_degrees": [87.5, 107.3, 110.4, 112.7, 113.2, 122.8]}, {"atom": "Al178", "bonds_angstrom": {"O198": 1.734, "O209": 1.757, "O214": 1.793, "O215": 1.819}, "bond_angles_degrees": [88.1, 91.4, 111.8, 113.3, 115.0, 134.0]}, {"atom": "Al152", "bonds_angstrom": {"O194": 1.744, "O113": 1.756, "O196": 1.756, "O120": 1.818}, "bond_angles_degrees": [88.6, 105.3, 105.3, 112.2, 115.7, 129.6]}, {"atom": "O246", "bonds_angstrom": {"H254": 0.965, "Al151": 1.845, "Al164": 1.878}, "bond_angles_degrees": [98.5, 107.6, 128.1]}]}, "near_atoms_in_HSE06_angstrom": {"start": {"H254": [0.88, -0.78, -0.45], "O246": [-0.4, 1.18, 0.11], "Al152": [0.58, 0.8, -1.53], "Al178": [-0.31, -1.83, 1.33], "Al164": [0.5, 1.31, 1.7], "O194": [-0.87, -0.04, -2.15], "O209": [-0.17, -0.4, 2.35], "O214": [-1.49, -2.04, -0.01], "Al133": [-1.12, -1.71, -1.7], "O113": [2.1, 1.4, -0.77], "Al151": [-2.16, 1.43, -0.01], "Al136": [1.85, -2.2, -0.42], "O191": [2.15, 0.47, 1.81], "O198": [1.23, -2.65, 1.19], "Al177": [3.2, 0.55, 0.31], "O188": [0.47, -2.61, -1.83], "O219": [-2.63, 1.13, 1.66], "O120": [0.34, 2.71, -1.96], "O251": [1.22, 2.96, 1.26], "Al143": [1.43, 3.09, -0.51], "O232": [3.34, -1.17, -0.41], "O196": [1.54, 0.37, -3.16], "O236": [-2.2, 3.17, -0.58], "Al176": [4.43, 3.55, -1.6], "O207": [4.77, 4.13, 0.38]}, "top, those over 0.1 Å from the start": {"H254": [0.0, 0.0, 0.0], "O246": [-0.42, 1.03, 0.2], "Al152": [0.69, 0.81, -1.78], "Al164": [0.53, 1.32, 1.8], "Al136": [1.77, -2.14, -0.41], "O196": [1.6, 0.39, -3.31]}, "end, those over 0.1 Å from the start": {"H254": [-0.7, 0.19, 0.1], "O246": [-0.62, 1.12, 0.31], "Al152": [0.71, 0.97, -2.02], "Al178": [-0.32, -1.97, 1.51], "Al164": [0.45, 1.28, 1.84], "O194": [-0.74, -0.01, -2.03], "O209": [-0.27, -0.44, 2.38], "O214": [-1.42, -1.94, 0.1], "O113": [1.88, 1.23, -0.74], "Al151": [-2.4, 1.59, 0.1], "Al136": [1.97, -2.41, -0.39], "O191": [2.06, 0.41, 1.86], "Al177": [3.1, 0.52, 0.34], "O188": [0.59, -2.49, -1.63], "O219": [-2.76, 1.25, 1.77], "O251": [1.12, 2.88, 1.26], "O232": [3.24, -1.18, -0.45], "O196": [1.65, 0.42, -3.4], "Al176": [4.39, 3.53, -1.81], "O207": [4.74, 4.15, 0.63]}}, "run_times": ["r²SCAN relaxation in our DFT code (253 atoms): 73 s on 16 vCPUs (AMD EPYC).", "r²SCAN single point with a search for lower states in our DFT code, 4 runs (253 atoms): 106 to 194 s each on 16 vCPUs (AMD EPYC, Intel Xeon, Intel Xeon 6975P-C).", "sketches of the reaction's routes from a model of springs: 5 s on 2 vCPUs (AMD EPYC).", "searches for saddles and their ends with a learned potential, and not DFT (253 atoms): 71 s on one shared H100.", "r²SCAN single point in our DFT code, 4 runs (253 atoms): 30 to 141 s each on 16 vCPUs (AMD EPYC 9755, AMD EPYC 9R45, Intel Xeon).", "r²SCAN relaxation of a reaction's end in our DFT code, 4 runs (253 atoms): 73 to 279 s each on 16 vCPUs (Intel Xeon).", "r²SCAN elastic band in our DFT code (253 atoms): 1,799 s on 16 vCPUs (Intel Xeon).", "HSE06 relaxation in our DFT code (253 atoms): 286 s on 16 vCPUs (AMD EPYC).", "HSE06 single point with a search for lower states in our DFT code (253 atoms): 45 s on one H200.", "HSE06 relaxation of a reaction's end in our DFT code, 2 runs (253 atoms): 211 to 433 s each on 16 vCPUs (AMD EPYC, AMD EPYC 9755).", "HSE06 elastic band in our DFT code (253 atoms): 3,972 s on 32 vCPUs (AMD EPYC 9755).", "HSE06 single point with a search for lower states in our DFT code, 3 runs (253 atoms): 34 s each on one H100.", "HISS single point with a search for lower states in our DFT code, 3 runs (253 atoms): 48 to 50 s each on one H100.", "HISS single point with a search for lower states in our DFT code (253 atoms): 56 s on one H200.", "r²SCAN displacements of hydrogen in our DFT code, 3 runs (253 atoms): 126 to 154 s each on 16 vCPUs (AMD EPYC)."]}